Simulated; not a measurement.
{"film": "amorphous Ga₂O₃", "defect": "an oxygen vacancy", "method": "Plane-wave PAW DFT in VASP 6.6.1, with the potentials In_d, Ga_d_GW, Zn, O and H, at 450 eV, in a periodic amorphous cell of about 72 metal atoms, made self-consistent at the one k-point (¼, ¼, ¼). Each run begins with a rough one in PBEsol, which in a charged cell gives a BRMIX warning, as it starts from neutral atoms. Every run is a single point at a structure that r²SCAN relaxed in our DFT code, in a cell that a learned potential had quenched. A defect's structure is a minimum from a search about one site. It needn't be the lowest there, nor its charge the stable one. The cell has one defect for about 100 O, and a uniform background cancels any charge. Its O are matched to the perfect film's by the least movement, which also names any vacant site, and a distance from the defect is from the nearest of that site and its H. r²SCAN and LAK are meta-GGAs, and HSE06 is a screened hybrid. A hyperfine coupling, as ESR or ENDOR sees it, is between the cell's one unpaired electron and a nucleus, with the atoms at rest, scalar relativity and no spin–orbit coupling. It has an isotropic (Fermi contact) part and a dipolar one, and its principal values include both. The core's polarisation is included for O, and left out for the metals. The nuclear g-factors are 5.586 for ¹H, −0.758 for ¹⁷O, 1.231 for ¹¹⁵In, 1.344 for ⁶⁹Ga and 0.350 for ⁶⁷Zn, from PySCF's table. An atom's spin is that within its own sphere, so the atoms' spins add up to less than one, and H's small sphere holds only about 37% of a neutral H atom's. The spread is the share of the atoms over which the spin lies, by the participation ratio of their spins' sizes. The pattern's standard deviation is that in field of all the ESR lines together, resolved splittings included, from the couplings of all the cell's In, Ga and H, taken as those isotopes, over all directions, at a g of 2 and in a much greater field. It isn't one line's width, and where one nucleus gives most of it, ESR may see separate lines. In, Ga and Zn count as bonded to O within 2.65, 2.35 and 2.5 Å, and to H within 2.45, 2.2 and 2.25, and H to O within 1.3.", "film's_making": "The film is modelled by 8 cubic, periodic and stoichiometric cells of 180 atoms, with no surface and no hydrogen of their own. A learned potential cooled each from a melt, at 10 K/ps from 1,900 to 700 K, at no pressure. r²SCAN relaxed the cells to zero pressure, though a cube keeps a shear stress of about 1 GPa, and aged them: it put a vacancy (neutral, and +2) or a proton at each O, or a hydride beside each metal atom, relaxed, undid that and relaxed again, and kept any form that was over 0.04 eV lower with no O–O or metal–metal bond. A wider search can still find lower ones. A sputtered or ALD film isn't made so, and its structure may differ.", "known_errors": "Such a form is almost never the stable one, and many sites have none. Of about 2,100, 99% lay over the mean of the two neighbouring charges in HSE06, and a neutral H atom by 1.7 to 3.2 eV. In eight small radicals in r²SCAN, each element's largest principal values were on average within 3% of those of PySCF with all electrons. In another, whose spin lies in a p orbital of O, r²SCAN's isotropic part there was 50% too large, and HSE06's 4%. At a Zn with spin in its d shell, the core's term that is left out can exceed the isotropic coupling. In six defects' cells in r²SCAN, four k-points moved the largest isotropic coupling by at most 3%, though in three the gap closed, so a larger cell, which wasn't tried, might not hold the electron so. LAK's and HSE06's values are at r²SCAN's structure, and would differ at their own. No second code has repeated a film.", "lab_check": "Against the largest principal values at ten nuclei, of interstitial Zn in ZnSe, H in CaF₂, muonium in MgO and the radicals ZnH, GaO and InO, HSE06's median miss was 5%, with eight within 30%, which passes our bars of 15% and three quarters. r²SCAN's was 5%, and LAK's 6%. But the only Ga and In among them, in GaO and InO, were 46 and 68% too small in HSE06, 30 and 44% in r²SCAN, and 10 and 12% in LAK. We found no measured coupling of a vacancy, or in a film.", "series": "Hyperfine couplings: oxygen vacancies in amorphous Ga₂O₃", "cell": {"name": "cell 2, site 148", "atoms_with_no_defect": "Ga72 O108", "side_Å": 12.88, "film's_density_g/cm³": 5.26}, "charge": "+1", "metals_about_the_vacant_site_in_the_perfect_film": "Ga3", "atoms_within_4_Å_of_the_defect_or_described_below,_by_their_numbers_in_this_cell,_xyz_in_Å": "the vacant site: 0.00 0.00 0.00; Ga 19: -0.15 1.66 0.10; Ga 39: -0.45 -0.98 1.51; O 150: 1.57 1.77 -0.86; Ga 20: 2.08 0.05 -1.43; O 157: 1.47 -1.83 -1.24; O 105: -2.09 1.65 0.60; O 148: 1.24 -1.50 1.92; O 73: -0.66 0.61 2.64; O 143: -0.92 2.18 -1.62; O 93: 0.72 0.09 -2.85; O 113: -0.94 -2.84 0.49; Ga 14: 0.11 -1.76 -2.48; O 131: -2.27 -1.14 1.88; O 124: 0.29 2.87 1.43; O 109: 3.39 -0.21 -0.15; Ga 24: 3.02 -0.53 1.65; O 95: 2.24 1.07 2.49; Ga 35: -2.77 1.92 -1.06; Ga 58: -2.94 0.61 1.88; O 144: -1.66 -2.14 -2.34; Ga 0: 0.71 1.91 3.03; Ga 2: -2.31 -2.92 -0.76; Ga 23: 0.00 1.94 -3.42; Ga 49: 2.05 3.41 -1.66; Ga 66: -1.45 0.54 4.47", "about_this_form": ["A wider search in r²SCAN has since found a lower form at this site and charge."], "electrons": "one more than O²⁻, OH⁻, H⁻ and H₂ need", "spin's_spread": {"r²SCAN": 0.043, "LAK": 0.045, "HSE06": 0.039}, "atom_with_the_most_spin_in_its_sphere": {"r²SCAN": "Ga 19", "LAK": "Ga 19", "HSE06": "Ga 19"}, "nuclei,_which_are_any_H_and_the_atoms_with_the_most_spin_or_contact_density": [{"nucleus": "⁶⁹Ga of atom 19", "neighbours": "O at 1.85, 1.95, 1.97 and 2.01 Å; nearest metal Ga at 2.88 Å", "from_the_defect_Å": 1.67, "in_the_perfect_film": "O at 1.83, 1.86, 1.94, 1.99 and 2.02 Å; nearest metal Ga at 2.80 Å", "moved_from_there_Å": 0.19, "spin_in_s,_p_and_d": {"r²SCAN": "0.072 0.082 0.011", "LAK": "0.071 0.080 0.011", "HSE06": "0.073 0.083 0.013"}, "isotropic_coupling_MHz": {"r²SCAN": 1386, "LAK": 1373, "HSE06": 1384}, "principal_values_MHz": {"r²SCAN": [1331, 1333, 1495], "LAK": [1314, 1317, 1488], "HSE06": [1328, 1329, 1494]}}, {"nucleus": "⁶⁹Ga of atom 39", "neighbours": "O at 1.81, 1.87, 1.97 and 2.17 Å; nearest metal Ga at 2.98 Å", "from_the_defect_Å": 1.86, "in_the_perfect_film": "O at 1.83, 1.86, 1.88, 2.03 and 2.15 Å; nearest metal Ga at 3.02 Å", "moved_from_there_Å": 0.05, "spin_in_s,_p_and_d": {"r²SCAN": "0.034 0.060 0.013", "LAK": "0.032 0.057 0.013", "HSE06": "0.034 0.061 0.014"}, "isotropic_coupling_MHz": {"r²SCAN": 635, "LAK": 602, "HSE06": 627}, "principal_values_MHz": {"r²SCAN": [591, 595, 721], "LAK": [555, 559, 692], "HSE06": [582, 586, 713]}}, {"nucleus": "¹⁷O of atom 105", "neighbours_(and_how_many_O_each_metal_has)": "Ga at 1.81 Å (4 O), Ga at 1.85 Å (4 O), Ga at 2.01 Å (4 O)", "from_the_defect_Å": 2.73, "in_the_perfect_film": "Ga at 1.81 Å (4 O), Ga at 1.85 Å (4 O), Ga at 2.02 Å (5 O)", "moved_from_there_Å": 0.17, "spin_in_s,_p_and_d": {"r²SCAN": "0.004 0.054 0.000", "LAK": "0.005 0.056 0.000", "HSE06": "0.005 0.051 0.000"}, "isotropic_coupling_MHz": {"r²SCAN": -38.6, "LAK": -41.5, "HSE06": -37.9}, "principal_values_MHz": {"r²SCAN": [-27.6, -27.7, -60.6], "LAK": [-30.6, -31.1, -62.9], "HSE06": [-27.2, -27.3, -59.2]}}, {"nucleus": "¹⁷O of atom 73", "neighbours_(and_how_many_O_each_metal_has)": "Ga at 1.93 Å (5 O), Ga at 1.97 Å (4 O), Ga at 1.99 Å (5 O)", "from_the_defect_Å": 2.79, "in_the_perfect_film": "Ga at 1.92 Å (5 O), Ga at 1.94 Å (5 O), Ga at 2.03 Å (5 O)", "moved_from_there_Å": 0.03, "spin_in_s,_p_and_d": {"r²SCAN": "0.005 0.053 0.000", "LAK": "0.005 0.053 0.000", "HSE06": "0.006 0.051 0.000"}, "isotropic_coupling_MHz": {"r²SCAN": -47.5, "LAK": -49.4, "HSE06": -45.9}, "principal_values_MHz": {"r²SCAN": [-36.6, -36.9, -69.0], "LAK": [-39.1, -39.3, -69.8], "HSE06": [-35.5, -35.6, -66.7]}}, {"nucleus": "⁶⁹Ga of atom 49", "neighbours": "O at 1.81, 1.88, 1.89 and 1.93 Å; nearest metal Ga at 3.01 Å", "from_the_defect_Å": 4.31, "in_the_perfect_film": "O at 1.81, 1.83, 1.89 and 1.93 Å; nearest metal Ga at 2.98 Å", "moved_from_there_Å": 0.06, "spin_in_s,_p_and_d": {"r²SCAN": "0.004 0.005 0.001", "LAK": "0.003 0.005 0.001", "HSE06": "0.003 0.005 0.001"}, "isotropic_coupling_MHz": {"r²SCAN": 69.2, "LAK": 63.6, "HSE06": 60.6}, "principal_values_MHz": {"r²SCAN": [65.4, 66.0, 76.3], "LAK": [59.6, 60.2, 71.1], "HSE06": [56.9, 57.4, 67.3]}}, {"nucleus": "⁶⁹Ga of atom 66", "neighbours": "O at 1.89, 1.90, 1.93, 1.96 and 1.99 Å; nearest metal Ga at 2.94 Å", "from_the_defect_Å": 4.72, "in_the_perfect_film": "O at 1.90, 1.90, 1.93, 1.94 and 1.97 Å; nearest metal Ga at 2.89 Å", "moved_from_there_Å": 0.04, "spin_in_s,_p_and_d": {"r²SCAN": "0.003 0.003 0.002", "LAK": "0.003 0.004 0.002", "HSE06": "0.003 0.003 0.002"}, "isotropic_coupling_MHz": {"r²SCAN": 60.6, "LAK": 57.1, "HSE06": 50.7}, "principal_values_MHz": {"r²SCAN": [57.0, 57.7, 67.0], "LAK": [53.5, 54.0, 63.9], "HSE06": [47.4, 47.9, 56.7]}}], "ESR_pattern's_standard_deviation_mT": {"whole": {"r²SCAN": 61.2, "LAK": 60.2, "HSE06": 60.9}, "without_the_nucleus_that_adds_most": {"r²SCAN": 25.8, "LAK": 24.5, "HSE06": 25.4}}, "run_times": ["r²SCAN single point with spin, and hyperfine couplings, in VASP (179 atoms): 1,504 s on 16 vCPUs (Intel Xeon).", "LAK single point with spin, and hyperfine couplings, in VASP (179 atoms): 2,155 s on 16 vCPUs (AMD EPYC).", "HSE06 single point with spin, and hyperfine couplings, in VASP (179 atoms): 4,088 s on 32 vCPUs (Intel Xeon)."]}